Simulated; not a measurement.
{"formula": "AuC3NH5Cl", "space_group": "P2_1/m", "property": "Bader charges", "method": {"name": "r²SCAN+rVV10, with Bader's analysis of the density", "program": "our DFT code", "known_error": "In our tests on over 100 crystals, our DFT code's and VASP's mean charges of an element differed by 0.01 e in the median, and by about 0.3 e at most, in perchlorates, where our DFT code's match a calculation with all the electrons."}, "notes": ["Sites are numbered by element in the order of the structure's list, and are given only where an element's atoms differ by 0.05 e or more.", "A Bader charge is not an oxidation state: in a salt it's usually smaller, and in an alloy it also counts how the atoms share the space.", "Our own script averages the atoms' charges, and gives any maximum of the density on a bond between two like atoms of a non-metal or metalloid to those atoms.", "The values leave out spin–orbit coupling.", "The remaining notes are on the crystal's structure and ground state.", "A measured crystal that otherwise matches it is reported with a distortion to a lower symmetry, which the calculated one lacks.", "In a crystal of molecules, the gap in r²SCAN+rVV10 was typically 35 to 45% narrower than by G₀W₀ in our tests.", "With spin–orbit coupling a gap in r²SCAN+rVV10 is usually too narrow, so it needn't be nearer the real one than the gap without."], "values": {"mean_charges_e": {"N": -1.5, "H": 0.06, "Au": 0.36, "C": 0.46, "Cl": -0.55}, "charges_of_unlike_sites_e": {"H1": 0.05, "H2": 0.1, "H3": 0.03, "C1": -0.01, "C2": 1.01, "C3": 0.38}, "mean_basin_volumes_Å3": {"N": 15.2, "H": 6.0, "Au": 27.3, "C": 9.3, "Cl": 29.5}}, "structure": {"cell": {"a": 4.286, "b": 6.142, "c": 9.934, "beta": 96.21}, "sites": [["N", "2e", 0.0395, 0.25, 0.1948], ["H", "2e", 0.0057, 0.25, 0.5311], ["H", "4f", 0.2597, 0.6053, 0.6881], ["H", "4f", 0.2767, 0.1054, 0.4426], ["Au", "2e", 0.3775, 0.25, 0.9381], ["C", "2e", 0.1288, 0.25, 0.4406], ["C", "2e", 0.166, 0.25, 0.0978], ["C", "2e", 0.8902, 0.25, 0.3156], ["Cl", "2e", 0.6204, 0.25, 0.7446]], "relaxed_in": "r²SCAN+rVV10", "starting_structure": "a measured one from the Crystallography Open Database"}, "ground_state": {"method": "r²SCAN+rVV10", "program": "our DFT code", "energy_above_hull_meV_per_atom": 301, "magnetic_order": "none"}, "notes_on_the_results": {"notes": ["The remaining notes are on the crystal's structure and ground state.", "Its volume ends 8% smaller than in the measured structure from which it began. The calculation leaves out thermal and zero-point expansion.", "The crystal's relaxation began in space group P2_1 with 22 atoms in the primitive cell, and ended within 0.03 Å of the higher symmetry of space group P2_1/m."]}, "run_times": {"this_property": ["Our DFT code, r²SCAN+rVV10 single point with Bader charges (22 atoms, 144 k-points): 15 s on 16 vCPUs (AMD EPYC)."]}}